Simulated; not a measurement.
{"formula": "LaAu2In2", "space_group": "P4/nmm", "property": "orbital make-up of the electronic states", "method": {"name": "r²SCAN, with Löwdin's projections of the states", "program": "our DFT code", "known_error": "In our tests on 61 crystals, our DFT code and VASP agreed within 0.05 eV on a centre and 1 point on a share nine times in ten, but another choice of orbitals often changes a share by 10 to 60% of itself, and typically moves a centre by 0.1 eV, or by 0.3 for an early metal's d and 0.7 for a metal's p."}, "notes": ["Our DFT code projects the states on free atoms' orbitals, made orthogonal by Löwdin's method, and our own script averages over energy, so counts and shares are approximate.", "A shell's centre is the mean energy of the middle 80% of its filled states, over all its element's atoms, and its marks are the means around their 10% and 90% points. Its count includes its share of the bonds, so a formally empty shell has one too.", "Energies are from the Fermi level, and states are counted down to −12 eV, or −17 for La 5d, In 5s and In 5p. A shell may have gaps between its marks, so its centre is a mean and needn't be a level. Weight in a distant band can pull a mark far out, and the centre too.", "Densities of states are of both spins, and are converged to about 5%, except beside narrow peaks and in dips. Those at the Fermi level are averaged over about 0.1 eV, so beside a steep edge they take in its tail.", "The rest of the states lies in shells that aren't named, such as most elements' outer s, or in no orbital, as between the atoms. Most metals' empty p shells aren't projected on, so their neighbours' counts and shares take in part of that weight.", "The d shell of La is wide enough to take in part of the neighbours' states, so its weight in the filled states and at the Fermi level can be too high.", "The f shell of La is empty in the free atom, so its count is mixed in from other states, and its weight in the filled states and at the Fermi level depends much on the projection.", "These states are calculated without spin–orbit coupling, which would split Au 5d and In 5p."], "caution": "The crystal's structure or ground state is in some doubt; see the notes after the results.", "values": {"filled_shells": {"La 5d": {"electrons_per_atom": 2.0, "centre_eV": -2.08, "lower_mark_eV": -6.3, "upper_mark_eV": -0.2}, "La 4f": {"electrons_per_atom": 0.1, "centre_eV": -1.54, "lower_mark_eV": -5.0, "upper_mark_eV": -0.1}, "Au 5d": {"electrons_per_atom": 9.6, "centre_eV": -4.85, "lower_mark_eV": -5.8, "upper_mark_eV": -3.8}, "In 5s": {"electrons_per_atom": 1.2, "centre_eV": -5.81, "lower_mark_eV": -8.4, "upper_mark_eV": -1.6}, "In 5p": {"electrons_per_atom": 2.3, "centre_eV": -2.81, "lower_mark_eV": -6.4, "upper_mark_eV": -0.4}}, "states_at_the_fermi_level_per_eV_per_atom": 0.55, "mean_states_per_eV_per_atom_in_ranges_from_the_fermi_level": {"−1.5 to 0 eV": 0.53, "−0.3 to 0 eV": 0.55, "0 to 0.3 eV": 0.5, "0 to 1.5 eV": 0.47}, "shares_at_the_fermi_level_percent": {"La 5d": 39, "In 5p": 38, "Au 5d": 8, "La 4f": 4, "In 5s": 3, "the rest": 8}, "states_at_the_fermi_level_per_eV_per_atom_of_its_element": {"La 5d": 1.08, "La 4f": 0.12, "Au 5d": 0.11, "In 5s": 0.043, "In 5p": 0.52}}, "structure": {"origin_choice": 2, "cell": {"a": 4.651, "c": 11.202}, "sites": [["La", "2c", 0.25, 0.25, 0.2418], ["Au", "2a", 0.75, 0.25, 0], ["Au", "2c", 0.25, 0.25, 0.6353], ["In", "2b", 0.75, 0.25, 0.5], ["In", "2c", 0.25, 0.25, 0.8717]], "relaxed_in": "r²SCAN", "starting_structure": "a guess, made by putting other elements into a known structure and scaling its cell"}, "ground_state": {"method": "r²SCAN", "program": "our DFT code", "energy_above_hull_meV_per_atom": 20, "magnetic_order": "none"}, "notes_on_the_results": {"notes": ["Within 1.5 eV of the Fermi level the density of states, per eV and atom and averaged over about 0.1 eV, is highest (2.27) at the upper end of that range. Within 1.5 eV of the Fermi level it is lowest (0.37) at +0.55 eV.", "The remaining notes are on the crystal's structure and ground state.", "The crystal lies 20 meV per atom above another structure of this formula, one from Alexandria in space group I4/mmm."]}, "run_times": {"this_property": ["Our DFT code, r²SCAN single point with density of states (10 atoms, 256 k-points, 1,176-point k-mesh for the density of states): 23 s on 16 vCPUs (AMD EPYC)."]}}